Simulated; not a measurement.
{"formula": "V12ZnGe3", "space_group": "Pmmm", "property": "plasma frequency and Fermi velocity", "method": {"name": "r²SCAN", "program": "The DFT code and BoltzTraP2 26.3.1", "known_error": "In our tests on 28 metals, its plasma frequencies missed the measured ones by 13% in the median and were mostly too high, most of all in the magnets Fe and FeSn, at 1.7 and 2.6 times the measured."}, "notes": ["BoltzTraP2 interpolated the bands from 1980 irreducible k-points. The sums over the Fermi surface are at 300 K, without spin–orbit coupling. The plasma frequency is Drude's, unscreened. All electrons are taken to have one mean free path λ, which isn't calculated. Correlations that make electrons heavier are left out.", "These are the figures of the magnetic order that is given, and can change much with that order.", "The remaining notes are on the crystal's structure and ground state.", "r²SCAN can give a metal moments that are too large, or that the real one lacks, and can choose the wrong order."], "caution": "The crystal's structure or ground state is in some doubt; see the notes after the results.", "structure": {"cell": {"a": 4.751, "b": 4.758, "c": 9.535}, "sites": [["V", "2i", 0.2494, 0, 0], ["V", "2j", 0.252, 0, 0.5], ["V", "2r", 0, 0.5, 0.1244], ["V", "2r", 0, 0.5, 0.372], ["V", "4v", 0.5, 0.2493, 0.2537], ["Zn", "1f", 0.5, 0.5, 0], ["Ge", "1h", 0.5, 0.5, 0.5], ["Ge", "2q", 0, 0, 0.2529]], "relaxed_in": "r²SCAN", "starting_structure": "a calculated one from the Alexandria database"}, "values": {"plasma_frequency_eV": 1.84, "rms_fermi_velocity_1e5_m_per_s": 1.32, "resistivity_times_mean_free_path_1e-16_ohm_m2": 21.1, "lowest_plasma_frequency_eV": 1.67, "highest_plasma_frequency_eV": 2.05, "resistivity_times_mean_free_path_along_best_axis_1e-16_ohm_m2": 18.0, "resistivity_times_mean_free_path_along_worst_axis_1e-16_ohm_m2": 24.0}, "ground_state": {"method": "r²SCAN", "program": "dft", "energy_above_hull_meV_per_atom": 19, "magnetic_order": "antiferromagnetic"}, "notes_on_the_results": {"notes": ["The plasma frequency is 2.05 eV along b, 1.79 along a and 1.67 along c, with a root mean square of 1.84. On their own k-mesh, these sums have 1.00 states per eV and atom at the Fermi level.", "The resistivity times λ is 18.0 × 10⁻¹⁶ Ω m² along b, 22.4 along a and 24.0 along c, with a harmonic mean of 21.1.", "The remaining notes are on the crystal's structure and ground state.", "In its magnetic order, a distortion shifts atoms by up to 0.07 Å, which is averaged out in the structure that is given."]}, "run_times": {"this_property": ["r²SCAN single point with band energies, 11 runs (16 atoms, 448 k-points, spin-polarised): from 93 s (bands at 112 k-points) to 3.0 min (bands at 320 k-points) on 16 vCPUs (AMD EPYC), summing to 25 min.", "BoltzTraP2, band interpolation and Boltzmann transport, 4 runs (16 atoms, 28 bands): from 6 s (112 irreducible k-points) to 27 s (1,980 irreducible k-points) on 4 vCPUs (AMD EPYC), summing to 47 s.", "Together these used 6.8 vCPU-hours."]}}